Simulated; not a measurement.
{"formula": "FeTaTe2", "space_group": "Cm", "property": "band gap", "method": {"name": "HSE06, without phonons or spin–orbit coupling", "program": "dft", "known_error": "In our tests on 44 magnetic insulators of 3d metals, HSE06 missed the measured gap, mostly an edge of absorption, by 0.7 eV on average, and was usually too wide."}, "notes": ["Whether the gap is direct is judged in the zone of the magnetic cell, which is twice as large as the crystal's primitive cell and folds its bands.", "Spin–orbit coupling, which is left out, may narrow or close this gap.", "In our tests on 257 tellurides, it took 0.2 eV off the gap in the median, and up to 0.6.", "HSE06 can open a false gap in a magnetic chalcogenide, pnictide or intermetallic compound of V, Cr, Fe, Co or Ni that is really a metal, or make a real gap far too wide: in one of our tests three times the measured one.", "HSE06 with spin–orbit coupling isn't set up here for magnets.", "The remaining notes are on the crystal's structure and ground state.", "r²SCAN's large moments can open a gap in a chalcogenide or pnictide of Fe, Co or Ni that is really a metal, as FeSe is, though a real gap may also be over twice as wide.", "r²SCAN+rVV10 can choose the wrong magnetic order, or give one to a crystal that really has none.", "r²SCAN puts the magnetic metals Cr, Fe and Co too low in energy beside many of their compounds, so this crystal's energy above the hull may be too high."], "values": {"band_gap_eV": 0.09, "gap_type": "indirect", "least_direct_gap_eV": 0.24, "band_gap_with_spin_orbit_eV": null}, "structure": {"cell": {"a": 7.028, "b": 4.061, "c": 6.82, "beta": 90.24}, "sites": [["Fe", "2a", 0, 0, 0], ["Ta", "2a", 0.3375, 0, 0.1397], ["Te", "2a", 0.0062, 0, 0.3811], ["Te", "2a", 0.6676, 0, 0.8595]], "relaxed_in": "r²SCAN+rVV10", "starting_structure": "a calculated one from the Alexandria database"}, "ground_state": {"method": "r²SCAN+rVV10", "program": "dft", "energy_above_hull_meV_per_atom": 98, "band_gap_eV": 0.28, "band_gap_with_spin_orbit_eV": 0.19, "magnetic_order": "antiferromagnetic"}, "notes_on_the_results": {"notes": ["The remaining notes are on the crystal's structure and ground state.", "The crystal's structure is within 0.1 Å of space group P3m1.", "Another structure of this formula, one built by analogy with a form of CoTaTe₂, in space group P2_1/c, lies 50 meV per atom below the crystal."]}, "run_times": {"this_property": ["HSE06 single point with band energies, 6 runs (8 atoms, 45 k-points, spin-polarised): from 60 s to 77 s (both of those: bands at 15 k-points) on 16 vCPUs (AMD EPYC), summing to 6.8 min.", "PBEsol+U single point, 2 runs (8 atoms, 16 k-points, spin-polarised): 7 to 8 s each on 4 vCPUs (AMD EPYC).", "PBEsol+U search for the lowest filling of the orbitals (8 atoms, 16 k-points, spin-polarised, light settings): 92 s on 4 vCPUs (AMD EPYC).", "Together these used 1.9 vCPU-hours."]}}